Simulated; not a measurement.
{"material": "Ti(0001) on KBr(110) (rock salt structure)", "family": "metal films on oxides and halides", "design": {"metal": "Ti(0001)", "substrate": "KBr(110)"}, "interface": "Ti(0001) on KBr(110) (rock salt structure)", "metal_structure": "hcp", "model": "A clean film on a clean face, at 0 K. It is strained to a common cell with at least six of its atoms to a layer, and never to a smaller one or a multiple of that, even where the two lattices match, so it usually meets the face at many different sites. The work of adhesion is the work to part them, or twice the metal's surface energy if that is less. The contact angle follows from it by the Young–Dupré equation.", "method": "r²SCAN+rVV10 with PAW at 450 eV, in the DFT code. The learned potential PET-MAD searched for the face's reconstruction and the film's placing, and DFT relaxed the lowest that it found, with the ceramic's lower half held and the film's outer layers rigid. There is no dipole correction. Each material's crystal and surface energy, and an insulator's band edges, were calculated once beforehand, and aren't among this design's timed runs.", "check_against_measurements": {"summary": "The work of adhesion was compared with published wetting, mostly read at second hand (Harding 1970, Ogino 1973, Li 1992, Gladkikh 2015, and others). Nearly all is of liquid drops, whose works were divided by 0.78, the median ratio of the liquids' measured tensions to the calculated surface energies. On 46 pairs, changes were 0.73 J/m² off, against 0.84 for predicting none, but changes of substrate alone were no better than predicting none, and Fe, Co and Ni on silica came out about 1 J/m² too low. So the least change is supported only for a change of metal. A single contact angle, fitted to all pairs, does better, at 0.60. Pairs that reacted in the laboratory were left out, though some are allowed here, such as Ti on MgO. The angle was not scored, and the height and the barrier are unchecked. Three pairs that were found later, on Y₂O₃ and BaTiO₃, were missed by 0.4 to 0.6 J/m², and leave those figures nearly as they are. Only 16 of the listed crystals were compared, so the rest are unchecked, as are films of Sb, Bi and compounds.", "properties": {"work of adhesion": {"bar": "missed, with an error in a change of 0.73 J/m² where at most 0.45 was allowed, and 73% of signs right where 80% were needed", "least_change_taken_as_resolved": "0.8 J/m²"}}, "failed": {"a work of adhesion's change between two substrates": "an error in a change of 0.68 J/m², against a bar of 0.45 and 0.60 for predicting no change"}}, "warnings": ["A barrier below about 1 eV may be no barrier at all, since r²SCAN's Fermi level stops near its own conduction edge, which lies up to 0.8 eV below HSE06's."], "work_of_adhesion_J_per_m2": 0.69, "work_to_part_J_per_m2": 0.69, "work_to_part_before_sides_relax_J_per_m2": 1.01, "work_to_part_by_PET_MAD_J_per_m2": 0.53, "given_back_as_sides_relax_J_per_m2": {"film": 0.09, "ceramic": 0.23}, "contact_angle_degrees": 135, "metal_surface_energy_J_per_m2": 2.4, "ceramic_surface_energy_mean_of_both_faces_J_per_m2": 0.32, "first_layer_above_highest_ceramic_atom_angstrom": 2.16, "first_layer_to_nearest_ceramic_atom": {"Ti–Br": {"least_angstrom": 2.73, "mean_angstrom": 3.34, "film_atoms": 16, "film_atoms_near_the_least": 10, "near_means_within_angstrom": 0.35}, "Ti–K": {"least_angstrom": 3.31, "mean_angstrom": 3.85, "film_atoms": 16, "film_atoms_near_the_least": 5, "near_means_within_angstrom": 0.35}}, "in_the_top_angstrom_of_a_cell_of_the_bare_face": "1 Br and 1 K", "area_angstrom2": 120.9, "film_principal_strains": [0.0365, -0.0185], "angle_as_laid_between_film_shortest_in_plane_bond_and_face_shortest_repeat_degrees": 15.8, "k_mesh": [3, 2, 1], "electron_barrier_with_HSE06_edges_eV": 0.93, "ceramic_HSE06_gap_on_its_mesh_eV": 5.69, "barrier_range_over_the_middle_atoms_eV": 1.26, "barrier_definition": "The bulk's HSE06 conduction edge, lined up on the electrostatic potential at the slab's middle atoms, less the slab's r²SCAN+rVV10 Fermi level. The range is the span of those atoms' line-ups. That span is between single sites of a thin, relaxed slab, and isn't the mean's error. In 173 test designs the innermost atoms alone moved the mean by at most about 0.25 eV.", "bulk_HSE06_and_r2SCAN_edges_seconds_on_16_CPUs": 6, "crystals": ["KBr is indexed in Fm-3m, with a = 6.537 Å, as DFT relaxed it. It started from the Crystallography Open Database's entry 9008650, which PET-MAD relaxed first."], "structure_relaxed_by_PET_MAD": {"cell_angstrom": [[4.622, 6.537, 0.0], [-13.866, 6.537, 0.0], [0.0, 0.0, 27.915]], "elements": ["Br", "Br", "Br", "Br", "K", "K", "K", "K", "Br", "Br", "Br", "Br", "K", "K", "K", "K", "Br", "Br", "Br", "Br", "K", "K", "K", "K", "Br", "Br", "Br", "Br", "K", "K", "K", "K", "Ti", "Ti", "Ti", "Ti", "Ti", "Ti", "Ti", "Ti", "Ti", "Ti", "Ti", "Ti", "Ti", "Ti", "Ti", "Ti", "Ti", "Ti", "Ti", "Ti", "Ti", "Ti", "Ti", "Ti", "Ti", "Ti", "Ti", "Ti", "Ti", "Ti", "Ti", "Ti", "Ti", "Ti", "Ti", "Ti", "Ti", "Ti", "Ti", "Ti", "Ti", "Ti", "Ti", "Ti", "Ti", "Ti", "Ti", "Ti", "Ti", "Ti", "Ti", "Ti", "Ti", "Ti", "Ti", "Ti", "Ti", "Ti", "Ti", "Ti", "Ti", "Ti", "Ti", "Ti"], "positions_angstrom": [[-9.24, 9.803, 5.5], [-4.618, 9.803, 5.5], [0.005, 3.266, 5.5], [-4.618, 3.266, 5.5], [-9.247, 6.532, 5.529], [-4.625, 6.532, 5.529], [-9.247, 13.068, 5.529], [-0.003, 6.532, 5.529], [-6.933, 6.537, 7.754], [-2.311, 6.537, 7.754], [-11.555, 6.537, 7.754], [2.311, 6.537, 7.754], [-6.933, 9.805, 7.754], [-6.933, 3.268, 7.754], [2.311, 3.268, 7.754], [-2.311, 3.268, 7.754], [-9.254, 9.83, 10.141], [-4.638, 9.866, 10.071], [0.024, 3.235, 10.182], [-4.622, 3.327, 10.09], [-9.252, 6.565, 9.99], [-4.538, 6.593, 10.08], [-0.046, -0.0, 10.44], [0.002, 6.556, 10.09], [-6.247, 6.659, 13.415], [-2.208, 6.808, 12.394], [-10.483, 6.354, 13.244], [1.59, 6.333, 13.344], [-6.896, 9.81, 12.307], [-2.328, 10.005, 12.282], [-11.513, 9.653, 12.438], [-2.365, 3.529, 12.371], [0.385, 5.008, 15.437], [-0.37, 2.238, 15.563], [3.406, 5.977, 15.358], [-1.716, 7.044, 15.089], [-2.382, 4.242, 15.721], [1.295, 8.02, 15.509], [-4.422, 6.256, 15.452], [-5.269, 3.315, 15.612], [-6.519, 8.428, 15.506], [-7.346, 5.312, 15.535], [-3.609, 9.117, 15.635], [-8.548, 10.394, 15.601], [-9.418, 7.693, 15.407], [-5.553, 11.137, 15.468], [-11.389, 9.516, 15.779], [-12.301, 6.711, 15.311], [0.068, 6.792, 17.573], [-0.598, 3.931, 17.764], [3.018, 7.634, 17.666], [-1.838, 8.83, 17.716], [-2.735, 6.08, 17.666], [-3.623, 3.086, 17.796], [-4.837, 7.962, 17.698], [-5.581, 5.156, 17.673], [-6.76, 10.092, 17.718], [-7.687, 7.175, 17.622], [-3.907, 10.867, 17.763], [-8.839, 12.141, 17.655], [-9.607, 9.225, 17.789], [-10.551, 6.428, 17.559], [2.193, 4.875, 17.641], [-12.605, 8.337, 17.759], [0.432, 5.045, 20.102], [-0.434, 2.185, 20.102], [3.321, 5.862, 20.102], [-1.59, 7.088, 20.102], [-2.456, 4.228, 20.102], [1.299, 7.905, 20.102], [-4.479, 6.27, 20.102], [-5.345, 3.411, 20.102], [-6.501, 8.313, 20.102], [-7.368, 5.453, 20.102], [-3.612, 9.13, 20.102], [-8.523, 10.356, 20.102], [-9.39, 7.496, 20.102], [-5.634, 11.173, 20.102], [-11.412, 9.539, 20.102], [-12.278, 6.679, 20.102], [0.047, 6.679, 22.415], [-0.82, 3.819, 22.415], [2.936, 7.496, 22.415], [-1.975, 8.722, 22.415], [-2.842, 5.862, 22.415], [-3.708, 3.002, 22.415], [-4.864, 7.905, 22.415], [-5.73, 5.045, 22.415], [-6.886, 9.947, 22.415], [-7.753, 7.088, 22.415], [-3.997, 10.764, 22.415], [-8.908, 11.99, 22.415], [-9.775, 9.13, 22.415], [-10.641, 6.27, 22.415], [2.069, 4.636, 22.415], [-12.664, 8.313, 22.415]]}, "structure_relaxed_by_DFT": {"cell_angstrom": [[4.622, 6.537, 0.0], [-13.866, 6.537, 0.0], [0.0, 0.0, 27.915]], "elements": ["Br", "Br", "Br", "Br", "K", "K", "K", "K", "Br", "Br", "Br", "Br", "K", "K", "K", "K", "Br", "Br", "Br", "Br", "K", "K", "K", "K", "Br", "Br", "Br", "Br", "K", "K", "K", "K", "Ti", "Ti", "Ti", "Ti", "Ti", "Ti", "Ti", "Ti", "Ti", "Ti", "Ti", "Ti", "Ti", "Ti", "Ti", "Ti", "Ti", "Ti", "Ti", "Ti", "Ti", "Ti", "Ti", "Ti", "Ti", "Ti", "Ti", "Ti", "Ti", "Ti", "Ti", "Ti", "Ti", "Ti", "Ti", "Ti", "Ti", "Ti", "Ti", "Ti", "Ti", "Ti", "Ti", "Ti", "Ti", "Ti", "Ti", "Ti", "Ti", "Ti", "Ti", "Ti", "Ti", "Ti", "Ti", "Ti", "Ti", "Ti", "Ti", "Ti", "Ti", "Ti", "Ti", "Ti"], "positions_angstrom": [[-9.24, 9.803, 5.5], [-4.618, 9.803, 5.5], [0.005, 3.266, 5.5], [-4.618, 3.266, 5.5], [-9.247, 6.532, 5.529], [-4.625, 6.532, 5.529], [-9.247, 13.068, 5.529], [-0.003, 6.532, 5.529], [-6.933, 6.537, 7.754], [-2.311, 6.537, 7.754], [-11.555, 6.537, 7.754], [2.311, 6.537, 7.754], [-6.933, 9.805, 7.754], [-6.933, 3.268, 7.754], [2.311, 3.268, 7.754], [-2.311, 3.268, 7.754], [-9.274, 9.819, 10.083], [-4.677, 9.888, 10.045], [0.027, 3.246, 10.118], [-4.616, 3.345, 10.083], [-9.239, 6.578, 10.046], [-4.558, 6.607, 10.155], [-0.065, 0.01, 10.396], [-0.003, 6.572, 10.156], [-6.28, 6.651, 13.322], [-2.278, 6.798, 12.411], [-10.354, 6.309, 13.182], [1.563, 6.329, 13.309], [-6.97, 9.906, 12.317], [-2.388, 10.006, 12.282], [-11.532, 9.598, 12.446], [-2.329, 3.501, 12.403], [0.411, 5.008, 15.451], [-0.357, 2.256, 15.508], [3.468, 5.977, 15.35], [-1.689, 7.054, 15.063], [-2.375, 4.242, 15.723], [1.292, 8.014, 15.534], [-4.376, 6.28, 15.417], [-5.282, 3.337, 15.616], [-6.502, 8.454, 15.495], [-7.324, 5.323, 15.503], [-3.583, 9.1, 15.604], [-8.494, 10.417, 15.567], [-9.421, 7.709, 15.378], [-5.536, 11.142, 15.474], [-11.372, 9.568, 15.751], [-12.25, 6.725, 15.344], [0.021, 6.764, 17.572], [-0.58, 3.914, 17.74], [3.024, 7.62, 17.631], [-1.862, 8.753, 17.687], [-2.721, 6.087, 17.642], [-3.623, 3.077, 17.77], [-4.854, 7.943, 17.661], [-5.584, 5.173, 17.639], [-6.747, 10.108, 17.701], [-7.694, 7.153, 17.572], [-3.878, 10.87, 17.711], [-8.821, 12.14, 17.644], [-9.601, 9.225, 17.741], [-10.54, 6.432, 17.535], [2.206, 4.914, 17.614], [-12.598, 8.329, 17.717], [0.417, 5.025, 20.044], [-0.45, 2.166, 20.044], [3.306, 5.842, 20.044], [-1.605, 7.068, 20.044], [-2.472, 4.208, 20.044], [1.284, 7.885, 20.044], [-4.494, 6.251, 20.044], [-5.36, 3.391, 20.044], [-6.516, 8.294, 20.044], [-7.383, 5.434, 20.044], [-3.627, 9.111, 20.044], [-8.538, 10.336, 20.044], [-9.405, 7.477, 20.044], [-5.649, 11.154, 20.044], [-11.427, 9.519, 20.044], [-12.294, 6.66, 20.044], [0.032, 6.66, 22.357], [-0.835, 3.8, 22.357], [2.921, 7.477, 22.357], [-1.99, 8.702, 22.357], [-2.857, 5.842, 22.357], [-3.724, 2.983, 22.357], [-4.879, 7.885, 22.357], [-5.746, 5.025, 22.357], [-6.901, 9.928, 22.357], [-7.768, 7.068, 22.357], [-4.012, 10.745, 22.357], [-8.923, 11.971, 22.357], [-9.79, 9.111, 22.357], [-10.657, 6.251, 22.357], [2.054, 4.617, 22.357], [-12.679, 8.294, 22.357]]}, "notes_on_the_results": {"warnings": ["The ceramic's top, from which the height is taken, is at its highest Br, and 0.91 Å above the bare face's. Of the atoms in its outer 1 Å, 3 of 4 Br have risen by 0.78 to 0.91 Å and 1 of 4 K has risen by 0.12 Å. The rest have kept their heights within 0.1 Å.", "The ceramic itself would cleave for less than the work of adhesion, at 0.64 J/m²."]}, "run_times": ["search of a film's placings with PET-MAD (96 atoms): 50 s on 16 vCPUs (AMD EPYC).", "r²SCAN+rVV10 relaxation of a slab, 5 runs (32 to 96 atoms): 38 to 363 s each on 16 vCPUs (AMD EPYC, Intel Xeon).", "r²SCAN+rVV10 levels of a slab (96 atoms): 56 s on 16 vCPUs (AMD EPYC)."]}